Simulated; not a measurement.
{"formula": "V6CrNi", "space_group": "Cmmm", "property": "plasma frequency and Fermi velocity", "method": {"name": "r²SCAN", "program": "The DFT code and BoltzTraP2 26.3.1", "known_error": "In our tests on 28 metals, its plasma frequencies missed the measured ones by 13% in the median and were mostly too high, most of all in the magnets Fe and FeSn, at 1.7 and 2.6 times the measured."}, "notes": ["BoltzTraP2 interpolated the bands from 869 irreducible k-points. The sums over the Fermi surface are at 300 K, without spin–orbit coupling. The plasma frequency is Drude's, unscreened. All electrons are taken to have one mean free path λ, which isn't calculated. Correlations that make electrons heavier are left out.", "These are the figures of the magnetic order that is given, and can change much with that order.", "The remaining notes are on the crystal's structure and ground state.", "r²SCAN puts the magnetic metals Cr, Fe and Co too low in energy beside many of their compounds, so one that has been made can seem unstable, most of all where that element is among its competing phases."], "caution": "The crystal's structure or ground state is in some doubt; see the notes after the results.", "values": {"plasma_frequency_eV": 3.98, "rms_fermi_velocity_1e5_m_per_s": 2.92, "resistivity_times_mean_free_path_1e-16_ohm_m2": 10.6, "lowest_plasma_frequency_eV": 3.25, "highest_plasma_frequency_eV": 4.39, "resistivity_times_mean_free_path_along_best_axis_1e-16_ohm_m2": 9.18, "resistivity_times_mean_free_path_along_worst_axis_1e-16_ohm_m2": 14.4, "spin_polarisation_of_current_percent": -5}, "structure": {"cell": {"a": 5.859, "b": 8.431, "c": 4.063}, "sites": [["V", "4e", 0.25, 0.25, 0], ["V", "4h", 0.2364, 0, 0.5], ["V", "4j", 0, 0.2529, 0.5], ["Cr", "2a", 0, 0, 0], ["Ni", "2b", 0.5, 0, 0]], "relaxed_in": "r²SCAN", "starting_structure": "a calculated one from the Alexandria database"}, "ground_state": {"method": "r²SCAN", "program": "dft", "energy_above_hull_meV_per_atom": 49, "magnetic_order": "ferromagnetic", "kind_of_order_is_decided_in_this_method": false}, "notes_on_the_results": {"notes": ["The plasma frequency is 4.39 eV along a, 4.21 along c and 3.25 along b, with a root mean square of 3.98.", "The resistivity times λ is 9.18 × 10⁻¹⁶ Ω m² along c, 9.49 along a and 14.4 along b, with a harmonic mean of 10.6.", "The mean plasma frequency is 2.74 eV for the majority spin and 2.88 eV for the minority spin, which add in squares. In these sums the two spins have 0.57 and 0.32 states per eV and atom, with root-mean-square velocities of 2.52 and 3.52 × 10⁵ m/s. With one relaxation time, the current's spin polarisation is 5%, in favour of the minority spin.", "The remaining notes are on the crystal's structure and ground state.", "The magnetic order is undecided, since the lowest states are too close to rank with confidence. DFT often gives a metal weak moments that the real one lacks, so this one's may not be real."]}, "run_times": {"this_property": ["r²SCAN single point with band energies, 6 runs (8 atoms, 864 k-points, spin-polarised): from 19 s (bands at 137 k-points) to 30 s (bands at 320 k-points) on 16 vCPUs (AMD EPYC), summing to 2.4 min.", "BoltzTraP2, band interpolation and Boltzmann transport, 3 runs (8 atoms, 18 bands): from 11 s (137 irreducible k-points) to 17 s (869 irreducible k-points) on 4 vCPUs (AMD EPYC), summing to 40 s.", "Together these used 41 vCPU-minutes."]}}